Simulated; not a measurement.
{"formula": "Rb2SeCl6", "space_group": "Fm-3m", "property": "Seebeck coefficient against doping and temperature", "of": {"carriers": "electrons"}, "method": {"name": "Boltzmann equation at a constant relaxation time, on HSE06's bands with spin–orbit coupling, as our own script fitted them to its levels and r²SCAN's", "program": "The DFT code and BoltzTraP2 26.3.1", "known_error": "In our only tests with gaps over 1 eV in r²SCAN, on three oxides and TiCoSb, whose gaps reach 2.2 eV, it fell short of all 14 measured coefficients, typically by a third."}, "notes": ["BoltzTraP2 interpolated the bands from 76 k-points that symmetry leaves distinct, and misses further points near the edges by about 1 meV.", "Each mass is that of one parabolic band with as many electrons and the same conductivity or Seebeck coefficient.", "While one sign of carrier conducts, the coefficient depends on how the relaxation time changes with energy, and not on its length. The second set of values has scattering in proportion to the density of states, which in doped crystals missed measurements by more, nearly always falling short, and sometimes had the wrong sign.", "The highest power factor is sought among the dopings of 10¹⁷ to 10²¹ per cm³ that give the coefficient the carriers' own sign, and leave the Fermi level within 0.5 eV of the gap.", "Doping only moves the Fermi level in the static crystal's bands, which is crude at 10²¹ per cm³. Phonon drag and polarons are left out, and whether the crystal can be so doped or so heated isn't calculated.", "The remaining notes are on the crystal's structure and ground state.", "The gap of a halide in r²SCAN+rVV10 is typically 25 to 35% too narrow, by our tests."], "values": {"net_doping_per_cm3": [1e+18, 1e+19, 1e+20, 1e+21], "seebeck_coefficient_microvolt_per_K": {"300 K": [-530, -334, -152, -41], "600 K": [-622, -424, -232, -75], "900 K": [-671, -473, -278, -99]}, "seebeck_coefficient_with_scattering_by_density_of_states_microvolt_per_K": {"300 K": [-477, -282, -110, -12], "600 K": [-565, -368, -178, -27], "900 K": [-614, -416, -222, -48]}, "conductivity_over_relaxation_time_1e18_per_ohm_m_s": {"300 K": [0.052, 0.52, 5.0, 40], "600 K": [0.047, 0.47, 4.6, 37], "900 K": [0.042, 0.42, 4.1, 32]}, "fermi_level_above_the_conduction_band_bottom_eV": {"300 K": [-0.1, -0.03, 0.04, 0.24], "600 K": [-0.25, -0.13, 0.0, 0.22], "900 K": [-0.42, -0.25, -0.06, 0.19]}, "conductivity_mass_in_electron_masses": {"300 K": [0.54, 0.54, 0.56, 0.7], "600 K": [0.59, 0.6, 0.61, 0.76], "900 K": [0.68, 0.68, 0.69, 0.87]}, "seebeck_mass_in_electron_masses": {"300 K": [1.3, 1.3, 1.3, 1.4], "600 K": [1.3, 1.4, 1.4, 1.3], "900 K": [1.3, 1.3, 1.3, 1.2]}, "highest_power_factor_over_relaxation_time_1e10_W_per_m_K2_s": {"300 K": 12, "600 K": 29, "900 K": 42}, "doping_at_that_power_factor_per_cm3": {"300 K": 1e+20, "600 K": 3e+20, "900 K": 4e+20}, "seebeck_coefficient_at_that_power_factor_microvolt_per_K": {"300 K": -137, "600 K": -151, "900 K": -170}, "gap_of_these_bands_eV": 3.1}, "structure": {"cell": {"a": 9.92}, "sites": [["Rb", "8c", 0.25, 0.25, 0.25], ["Se", "4a", 0, 0, 0], ["Cl", "24e", 0.2432, 0, 0]], "relaxed_in": "r²SCAN+rVV10", "starting_structure": "a measured one from the Crystallography Open Database"}, "ground_state": {"method": "r²SCAN+rVV10", "program": "dft", "energy_above_hull_meV_per_atom": 0, "magnetic_order": "none"}, "notes_on_the_results": {"notes": ["The bands are r²SCAN's, corrected by a fit to HSE06's own levels at 51 k-points. Near the edges the fit misses a point that is left out of it by about 4 meV, on average.", "The bands have a gap of 3.10 eV, against a gap of 2.55 eV in r²SCAN with spin–orbit coupling.", "Within 0.3 eV of their bottom, the conduction bands have minima at L (4 valleys). Valleys with a barrier of under 15 meV between them count as one."]}, "run_times": {"this_property": ["r²SCAN single point, 2 runs (9 atoms): 5 s (4×4×4 k-mesh) and 7 s (6×6×6 k-mesh) on 4 vCPUs (AMD EPYC).", "r²SCAN single point with band energies, 2 runs (9 atoms, 4×4×4 k-mesh): 8 s (bands at 21 k-points) and 8 s (bands at 13 k-points) on 4 vCPUs (AMD EPYC).", "r²SCAN+SOC single point with band energies, 2 runs (9 atoms, 4×4×4 k-mesh): 8 s (bands at 16 k-points) and 19 s (bands at 81 k-points) on 16 vCPUs (AMD EPYC).", "r²SCAN+SOC single point with band energies, 4 runs (9 atoms, 4×4×4 k-mesh): from 12 s (bands at 3 k-points) to 17 s (bands at 8 k-points) on 4 vCPUs (AMD EPYC), summing to 55 s.", "Gaussian-process model of a hybrid's correction to the bands, 3 runs: 1 to 2 s each on 4 vCPUs (AMD EPYC), summing to 4 s.", "HSE06+SOC single point with band energies, 2 runs (9 atoms, 16 k-points, light settings): 56 s (bands at 20 k-points) and 93 s (bands at 28 k-points) on 16 vCPUs (AMD EPYC).", "BoltzTraP2, band interpolation and Boltzmann transport (9 atoms, 8 bands, 76 irreducible k-points): 5 s on 4 vCPUs (AMD EPYC).", "BoltzTraP2, band interpolation and search for valleys (9 atoms, 8 bands, 76 irreducible k-points): 2 s on 4 vCPUs (AMD EPYC).", "Together these used 53 vCPU-minutes."]}}